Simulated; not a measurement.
{"formula": "LaAu2Sn3", "space_group": "C2/m", "property": "Mössbauer parameters", "of": {"nucleus": "119Sn"}, "method": {"name": "r²SCAN", "program": "dft", "known_error": "In our tests its isomer shifts missed 27 measured ones by 0.12 mm/s on average, and its splittings were typically a quarter off, and too large for tin(II)."}, "notes": ["The parameters are for atoms at rest. Velocities are for the γ ray of 23.87 keV. The splitting has the sign of eQVzz, for the excited level's tabulated quadrupole moment Q of −132 mb (Stone, IAEA, INDC(NDS)-0833, 2021). A site's number counts its element's sites in the structure's order.", "The isomer shift is against CaSnO₃ or SnO₂, from the density at the nucleus by a straight line that is fitted to the measured shifts of 27 sites. How well it ranks similar crystals hasn't been tested.", "Spin–orbit coupling is left out, which can move the gradients at and beside Au and Sn. In our tests it moved some heavy elements' by next to nothing, and Bi's in Bi₂Se₃ by over half.", "Where the asymmetry is near 1, the signs and Vzz's axis say little.", "The remaining notes are on the crystal's structure and ground state.", "r²SCAN puts grey tin, the reference for Sn, about 0.1 eV per atom too far below white tin, the metal (against the real difference in Mehl et al., arXiv:2010.07168). So a metal's formation energy can be about 0.1 eV too high for each Sn atom, as our fit to measured intermetallics also finds, with a wide scatter. That changes its energy above the hull only where elemental Sn is a competing phase."], "structure": {"cell": {"a": 16.054, "b": 4.859, "c": 9.046, "beta": 120.67}, "sites": [["La", "4i", 0.1372, 0, 0.1784], ["Au", "4i", 0.1862, 0, 0.6114], ["Au", "4i", 0.4807, 0, 0.1386], ["Sn", "4i", 0.0343, 0, 0.6959], ["Sn", "4i", 0.281, 0, 0.9637], ["Sn", "4i", 0.3506, 0, 0.5489]], "relaxed_in": "r²SCAN", "starting_structure": "a calculated one from the Alexandria database"}, "values": {"sites": {"Sn1": {"isomer_shift_mm_per_s": 2.49, "quadrupole_splitting_mm_per_s": 1.21, "Vzz_1e21_V_per_m2": -13.1, "asymmetry": 0.82, "Vzz_axis": "at 25° to its shortest bond (to Au)"}, "Sn2": {"isomer_shift_mm_per_s": 2.04, "quadrupole_splitting_mm_per_s": 0.64, "Vzz_1e21_V_per_m2": -7.65, "asymmetry": 0.32, "Vzz_axis": "at 57° to its shortest bond (to Au)"}, "Sn3": {"isomer_shift_mm_per_s": 2.12, "quadrupole_splitting_mm_per_s": -1.73, "Vzz_1e21_V_per_m2": 20.2, "asymmetry": 0.48, "Vzz_axis": "towards a neighbouring Au"}}, "mean_isomer_shift_mm_per_s": 2.22}, "ground_state": {"method": "r²SCAN", "program": "dft", "energy_above_hull_meV_per_atom": 61, "magnetic_order": "none"}, "notes_on_the_results": {"notes": ["By Löwdin's projections, Sn1's valence shell holds 1.65 s and 2.58 p electrons, of which the p orbital along the axis of Vzz holds 0.96 electrons, and the two across it 0.81 each on average; Sn2's valence shell holds 1.42 s and 2.79 p electrons, of which the p orbital along the axis of Vzz holds 0.98 electrons, and the two across it 0.90 each on average; Sn3's valence shell holds 1.54 s and 2.80 p electrons, of which the p orbital along the axis of Vzz holds 0.78 electrons, and the two across it 1.01 each on average. These counts move charge from anions to cations, so they compare only between sites with like neighbours, and to about 0.03 electron. In our tests such counts followed large changes of a gradient, but not always those of about 10%. In a few test crystals an s electron was worth about +3.6 mm/s of shift, and a p electron −0.4."]}, "run_times": {"this_property": ["r²SCAN single point with electric field gradients, 2 runs (12 atoms): 15 s (300 k-points) and 31 s (675 k-points) on 16 vCPUs (AMD EPYC).", "r²SCAN single point (12 atoms, 300 k-points): 22 s on 16 vCPUs (AMD EPYC).", "Together these used 18 vCPU-minutes."]}}